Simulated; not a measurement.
{"formula": "Mg3Rh4Al", "space_group": "P4/mmm", "property": "barrier to an atom's migration", "of": {"atom": "Rh", "mechanism": "interstitial", "path": "the easiest"}, "method": {"name": "r²SCAN in a supercell, on paths from nudged elastic bands in the learned potential PET-MAD", "program": "The DFT code, with UPET 0.3.1 and ASE 3.30 for the paths", "known_error": "For self-interstitials in our tests, plain r²SCAN was within 0.06 eV of the measured barrier in four pure metals, and 0.8 eV above it in platinum."}, "notes": ["The barrier is the least energy, above the lowest form of one isolated interstitial, at which the hops that were found join into an endless path. The energy to make the interstitial, its binding to other defects, and zero-point motion are left out.", "The supercell has 72 atoms and repeats every 9.1 Å, with the crystal's lattice held. The interstitial is neutral, since the crystal is a metal.", "The potential's own figures, the hops' lengths and the size corrections come from structures that the learned potential PET-MAD relaxed and DFT didn't. The potential was trained on r²SCAN.", "Each energy has its own size correction, for the strain between the defect and its periodic copies, which the potential finds in a cell of 288 atoms.", "An element's sites are numbered in the order in which the structure lists them.", "The search follows a limited number of forms and hops, and can miss a lower path.", "Fixed settings of the search for hops, unless a run says otherwise: BFGS relaxes the defect's forms to 0.015 eV/Å or for 150 steps, whichever comes first. Each hop is first relaxed halfway along, in up to 5 of the roomiest ways past the atoms in between. Only hops that may bear on a barrier, and a few more, get a band, by one of those ways. Another way gets one only if its middle lies below that band's top, so a lower way can be missed. A band starts with 5 to 9 images between its ends, and has springs of 1 eV/Å² and the improved tangent. FIRE moves it to 0.3 eV/Å or for 25 steps, and then, with its top image climbing and looser limits for the others, to 0.04 eV/Å or for 80 steps. A band that passes a resting place is split there. A top image that hasn't settled is then moved on its own, by BFGS. A hop is given up if its ends relax to other places, if over 0.12 eV/Å is left on its top image, or if an atom jumps over 2.2 Å between images. In a larger cell BFGS relaxes each form and saddle to 0.01 eV/Å or for 110 steps, with a saddle kept from moving along its unstable mode, or along its band if none is found. It counts as lost there if its fastest atom's distance to one of its 4 nearest neighbours changes by over 0.3 Å. Any band still running 120 minutes into the search is stopped, and so is any relaxation at 180 minutes.", "Fixed settings of the denser bands in PET-MAD: up to 12 hops that still have no saddle, and may decide the easiest path or the barrier that was asked for, get such bands from two starts, and keep the lower. Those have 7 to 35 images between their ends, whatever number the run has set, and springs of 5 eV/Å². FIRE moves them whole for up to 250 steps, and only then do their top images climb, by BFGS. They are given up 220 minutes into the search, and in this potential the search's other two limits on time are 180 minutes longer than usual.", "Fixed settings of DFT's correction of a hop: it takes up to 10 quasi-Newton steps, which start from the potential's force constants and move no atom over 0.2 Å. They end once the next is predicted to change the energy by under 0.02 eV, or 0.06 after the last that is allowed, and that change is added. A saddle whose first forces reach 0.15 eV/Å (rms) is also tested by a step off it, if any step is left."], "caution": "Some of these results are doubtful; see the notes after them.", "structure": {"cell": {"a": 3.043, "c": 12.368}, "sites": [["Mg", "1a", 0, 0, 0], ["Mg", "2g", 0, 0, 0.253], ["Rh", "2h", 0.5, 0.5, 0.1272], ["Rh", "2h", 0.5, 0.5, 0.3849], ["Al", "1b", 0, 0, 0.5]], "relaxed_in": "r²SCAN", "starting_structure": "a calculated one from the Alexandria database"}, "values": {"barrier_eV": 0.09, "path_crosses_the_crystal": "along a, or along a like direction in a separate row", "hops_calculated_in_DFT": [{"between": "form C and form C", "atoms_move_by_Å": [1.35, 1.04, 1.04], "saddle_above_the_lowest_form_eV": 0.09}, {"between": "form C and form C", "only_turns_in_place": true, "atoms_move_by_Å": [1.56, 1.56], "saddle_above_the_lowest_form_eV": 0.09}, {"between": "form C and form C", "atoms_move_in_step": false, "atoms_move_by_Å": [2.12, 1.19, 1.04], "saddle_above_the_lowest_form_eV": 0.1}, {"between": "form C and form C", "only_turns_in_place": true, "atoms_move_by_Å": [1.2, 1.06], "saddle_above_the_lowest_form_eV": 0.13}, {"between": "form C and form B", "atoms_move_by_Å": [1.04, 0.93], "saddle_above_the_lowest_form_eV": 0.13}, {"between": "form C and form C", "atoms_move_by_Å": [2.26, 1.04, 1.04], "saddle_above_the_lowest_form_eV": 0.13}, {"between": "form C and form A", "atoms_move_by_Å": [1.04, 0.83], "saddle_above_the_lowest_form_eV": 0.13}, {"between": "form C and form A", "atoms_move_by_Å": [1.54, 1.19], "saddle_above_the_lowest_form_eV": 0.13}, {"between": "form A and form A", "length_Å": 1.42, "direction": "along ⟨110⟩", "saddle_above_the_lowest_form_eV": 0.16}, {"between": "form A and form A", "atoms_move_by_Å": [1.72, 1.66], "saddle_above_the_lowest_form_eV": 0.16}], "energy_above_the_lowest_form_eV": {"form C": 0.0, "form B": 0.06, "form A": 0.13}, "neighbours_of_the_atom_that_moves_farthest": {"at_the_limiting_saddle": "2 Rh at 2.27 to 2.46 Å and 3 Mg at 2.32 to 2.67 Å", "nearest_other_atom_there": "Rh at 2.72 Å"}, "size_correction_in_the_barrier_eV": 0.05, "by_the_learned_potential_alone": {"barrier_eV": 0.09, "energies_along_the_limiting_hop_without_size_correction_eV": [0.09, 0.09, 0.1, 0.06, 0.0, 0.06, 0.07, 0.04, 0.02, 0.04, 0.07, 0.06, 0.0, 0.05, 0.09, 0.1, 0.09], "limiting_hop_bows_by_Å": 0.8}}, "ground_state": {"method": "r²SCAN", "program": "dft", "energy_above_hull_meV_per_atom": 8, "magnetic_order": "none"}, "notes_on_the_results": {"notes": ["As the potential relaxes it, without DFT, the interstitial can rest in several forms. Form A is at (0.00, 0.33, 0.08), with 3 Mg at 2.24 to 2.49 Å and 2 Rh at 2.29 Å. Form B, which is 0.10 eV lower, is at (0.32, 0.32, 0.00), with 3 Mg at 2.23 to 2.47 Å and 2 Rh at 2.29 Å. Form C, which is 0.07 eV lower, is a pair of Rh atoms 2.23 Å apart, in place of one on a site of Rh1. Form D, which is 0.22 eV higher, is a pair of Rh atoms 2.23 Å apart, in place of one on a site of Rh2.", "The potential's figures are counted from its own lowest form, which it puts 0.03 eV below the one that is lowest in r²SCAN.", "The path passes a resting place that DFT didn't calculate, and that the potential, on a structure that it alone relaxed, puts within 0.02 eV of the lowest form. If DFT had it lower than that form, the barrier would be higher by the difference. For 1 of the other forms, DFT's energy is that of a structure which the potential relaxed and DFT didn't, since DFT's forces on it were already small.", "In the potential, and before any correction for the cell's size, the limiting hop has a resting place on the way, 0.10 eV below the saddle.", "On the potential's interstitial and saddle, r²SCAN found forces of 0.08 eV/Å (rms). Relaxing them in r²SCAN moved atoms by up to 0.22 Å. That took 1 step for the interstitial and 2 steps for the saddle.", "Of 40 candidate hops, the potential has a finished band for 20. The search dropped 11 of the 40 beforehand, for lying over about 5 eV halfway or for sliding to another resting place. With no correction for the cell's size, it has the limiting hop's top at 0.10 eV. The lowest hops that this calculation left to the potential are one from form A to form A, in which 2 atoms move together, by 1.66 and 1.66 Å, with its top at 0.08 eV; one from form A to form A, of 1.04 Å in the ab plane, at 0.10 eV; one from form C to form A, in which 2 atoms move together, by 1.95 and 1.04 Å, at 0.13 eV. Those with no finished band include one from form B to form B, of 2.76 Å along ⟨110⟩, whose roughly relaxed middle lies at 0.79 eV.", "By the potential alone, on structures that it relaxed and with its size corrections, joining hops into one network in the ab plane takes no more than its own easiest path.", "Joining hops into one network in all three directions takes 0.99 eV, by a calculation that rests partly on structures which only the potential relaxed.", "In the supercell the potential has 0.10 eV for the saddle that limits its own easiest path, and on the same structures, with no atom moved, a second potential, PET-OMat, has 0.10 eV.", "The remaining notes are on the crystal's structure and ground state.", "The crystal lies 8 meV per atom above another structure of this formula, one built by analogy with a form of Sc₃Rh₄Al, in space group R-3m."]}, "run_times": {"this_property": ["The learned potential PET-MAD, relaxations and nudged elastic bands for an interstitial's hops, then single points of the smaller cell in PET-OMat (73 atoms, at least 20 paths, minima and saddles relaxed again with 289 atoms): 30 min on 16 vCPUs (AMD EPYC).", "The learned potential PET-MAD, finite-difference Hessian to precondition DFT's steps, 13 runs (73 atoms): 61 s to 1.7 min each on 4 vCPUs (AMD EPYC), summing to 18 min.", "r²SCAN single point, 30 runs (73 atoms, 64 k-points): 67 s to 3.3 min each on 16 vCPUs (AMD EPYC), summing to 68 min.", "Together these used 27 vCPU-hours."]}}